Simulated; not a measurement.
{"formula": "Sr2BiIrO6", "space_group": "R-3", "property": "relaxed structure and formation energy", "method": {"name": "r²SCAN", "program": "dft", "known_error": "On oxides and halides in our tests, it missed measured formation enthalpies by 0.07 eV per atom and volumes by 1% on average. Its competing phases and elements may have used one too. Put on one zero, their energies agreed within 0.13 meV per atom in nine of ten, but about one magnetic run in fifty ended in another state."}, "notes": ["A learned potential took the relaxation's first steps, and DFT finished it. No distortion of lower symmetry was looked for, except any that an order of spins or orbitals brings, so the crystal may be unstable against one.", "The values with spin–orbit coupling rest on a further run, with no atom moved and the spins started along c. All the others leave it out. In our tests on four compounds of Pb, formation energies lay 0.12 eV per atom below measured enthalpies on average without the coupling, and 0.03 below with it.", "The hull is built from a list of measured and predicted phases of these elements, in the same method. Most of those were relaxed by a learned potential and then loosely by DFT, which in a few left the potential's cell as it was.", "In our tests the cohesive energies of 22 transition metals missed by 0.4 eV per atom on average, and a compound carries its elements' errors in proportion.", "Without spin–orbit coupling, which lowers free atoms of Tl, Pb, Bi and Po, the cohesive energy is too high.", "Through its 9 O, Sr shares faces with 1 Bi and 1 Ir, edges with 6 Sr, 3 Bi and 3 Ir, and corners with 6 Sr. Through its 6 O, Bi shares faces with 2 Sr, edges with 6 Sr, and corners with 6 Ir. Through its 6 O, Ir shares faces with 2 Sr, edges with 6 Sr, and corners with 6 Bi.", "The formation energy is relative to fcc Sr (ferromagnetic in r²SCAN, unlike the real metal; the moments lower that metal by about 8 meV per Sr atom), rhombohedral Bi, fcc Ir and O₂ molecules.", "Our list of phases has no other structure of this formula, so none was compared.", "Its gap is called direct or indirect in the zone of the magnetic cell, which is twice as large as the crystal's primitive cell and folds its bands.", "With spin–orbit coupling a gap in r²SCAN is usually too narrow, so it needn't be nearer the real one than the gap without.", "The magnetic orders were compared without spin–orbit coupling, which is strong on Ir, and can change which is lowest.", "r²SCAN can choose the wrong magnetic order, or give one to a crystal that really has none."], "caution": "Some of these results are doubtful; see the notes after them.", "structure": {"cell": {"a": 5.995, "c": 13.779}, "sites": [["Sr", "6c", 0, 0, 0.2599], ["Bi", "3a", 0, 0, 0], ["Ir", "3b", 0, 0, 0.5], ["O", "18f", 0.0343, 0.432, 0.2475]], "relaxed_in": "r²SCAN", "before_relaxation": {"source": "a calculated one, made by putting other elements into a structure from the Materials Project or the Crystallography Open Database and relaxing it with the learned potential PET-OMat", "space_group": "R-3", "cell": {"a": 6.051, "c": 13.987}, "sites": [["Sr", "6c", 0, 0, 0.2612], ["Bi", "3a", 0, 0, 0], ["Ir", "3b", 0, 0, 0.5], ["O", "18f", 0.0371, 0.4308, 0.2486]]}}, "values": {"formation_energy_eV_per_atom": -1.893, "energy_above_hull_meV_per_atom": 52, "cohesive_energy_eV_per_atom": 4.9, "band_gap_eV": 0.17, "gap_is_direct": false, "least_direct_gap_eV": 0.32, "density_g_per_cm3": 7.81, "volume_Å3_per_atom": 14.3, "magnetic_order": "antiferromagnetic", "kind_of_order_is_decided_in_this_method": true, "net_moment_μB_per_formula_unit": 0.0, "formation_energy_with_spin_orbit_eV_per_atom": -1.858, "band_gap_with_spin_orbit_eV": 0.0, "dimensions_of_bonding": 3, "is_polar": false, "nearest_neighbours_Å": {"Ir–O": 1.98, "Bi–O": 2.3, "Sr–O": 2.5}, "neighbours": {"Sr": "9 O (3 at 2.50, 3 at 2.74 and 3 at 3.11 Å) [3 more O at 3.52 Å]", "Bi": "6 O at 2.30 Å [BiO₆ octahedron, angles 84 to 96°]", "Ir": "6 O at 1.98 Å [IrO₆ octahedron]", "O": "1 Ir at 1.98 Å, 1 Bi at 2.30 Å and 3 Sr (1 at 2.50, 1 at 2.74 and 1 at 3.11 Å)"}, "shortest_distances_of_other_pairs_Å": {"Sr–Ir": 3.31, "Sr–Bi": 3.58}, "lowest_mixture_of_other_formulas": [{"formula": "SrBi2O4", "space_group": "C2/m", "share_of_atoms": 0.35, "formation_energy_eV_per_atom": -1.855, "structure_is_from": "the Materials Project"}, {"formula": "Sr2Ir2O7", "space_group": "Imma", "share_of_atoms": 0.275, "formation_energy_eV_per_atom": -1.775, "structure_is_by_analogy": true}, {"formula": "Sr5Ir3O12", "space_group": "P-62m", "share_of_atoms": 0.25, "formation_energy_eV_per_atom": -2.079, "structure_is_by_analogy": true}, {"formula": "Sr3IrO6", "space_group": "P1", "share_of_atoms": 0.125, "formation_energy_eV_per_atom": -2.306, "structure_is_by_analogy": true}], "energy_above_that_mixture_meV_per_atom": 52}, "notes_on_the_results": {"notes": ["With spin–orbit coupling it has no gap, as the valence and conduction bands overlap by at least 0.13 eV.", "Without a U, the gap in r²SCAN of a compound with moments on an open d shell can be several times too narrow."]}, "run_times": {"relaxation_and_ground_state": ["r²SCAN single point, 9 runs (10 atoms): from 6 s (5×5×5 k-mesh, spin-polarised, light settings) to 20 s (98 k-points, spin-polarised, light settings) on 4 vCPUs (AMD EPYC), summing to 1.9 min.", "r²SCAN single point, 7 runs (spin-polarised): from 7 s (20 atoms, 81 k-points, light settings) to 31 s (40 atoms, 64 k-points, light settings) on 16 vCPUs (AMD EPYC), summing to 1.7 min.", "r²SCAN relaxation, 5 runs (spin-polarised): from 12 s (10 atoms, 7×7×7 k-mesh, 6 steps) to 91 s (20 atoms, 140 k-points, 13 steps) on 16 vCPUs (AMD EPYC), summing to 4.2 min.", "r²SCAN single point with band energies, 4 runs (20 atoms, spin-polarised): from 10 s (49 k-points, bands at 12 k-points) to 36 s (392 k-points, bands at 99 k-points) on 16 vCPUs (AMD EPYC), summing to 97 s.", "r²SCAN+SOC single point with band energies (20 atoms, 49 k-points, bands at 12 k-points): 79 s on 16 vCPUs (AMD EPYC).", "Together these used 2.5 vCPU-hours."]}}